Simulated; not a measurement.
{"formula": "ScHf2Zn2", "space_group": "Cmcm", "property": "plasma frequency and Fermi velocity", "method": {"name": "r²SCAN", "program": "The DFT code and BoltzTraP2 26.3.1", "known_error": "In our tests on 28 metals, its plasma frequencies missed the measured ones by 13% in the median and were mostly too high, most of all in the magnets Fe and FeSn, at 1.7 and 2.6 times the measured."}, "notes": ["BoltzTraP2 interpolated the bands from 212 irreducible k-points. The sums over the Fermi surface are at 300 K, without spin–orbit coupling. The plasma frequency is Drude's, unscreened. All electrons are taken to have one mean free path λ, which isn't calculated. Correlations that make electrons heavier are left out."], "structure": {"cell": {"a": 3.253, "b": 24.604, "c": 4.728}, "sites": [["Sc", "4c", 0, 0.1498, 0.25], ["Hf", "4c", 0, 0.7671, 0.25], ["Hf", "4c", 0, 0.9551, 0.25], ["Zn", "4c", 0, 0.3642, 0.25], ["Zn", "4c", 0, 0.5525, 0.25]], "relaxed_in": "r²SCAN", "starting_structure": "a calculated one from the Alexandria database"}, "values": {"plasma_frequency_eV": 2.38, "rms_fermi_velocity_1e5_m_per_s": 2.71, "resistivity_times_mean_free_path_1e-16_ohm_m2": 26.4, "lowest_plasma_frequency_eV": 1.21, "highest_plasma_frequency_eV": 3.22, "resistivity_times_mean_free_path_along_best_axis_1e-16_ohm_m2": 15.7, "resistivity_times_mean_free_path_along_worst_axis_1e-16_ohm_m2": 75.5}, "ground_state": {"method": "r²SCAN", "program": "dft", "energy_above_hull_meV_per_atom": 60, "magnetic_order": "none"}, "notes_on_the_results": {"notes": ["The plasma frequency is 3.22 eV along a, 2.28 along c and 1.21 along b, with a root mean square of 2.38. On their own k-mesh, these sums have 0.56 states per eV and atom at the Fermi level.", "The resistivity times λ is 15.7 × 10⁻¹⁶ Ω m² along a, 27.2 along c and 75.5 along b, with a harmonic mean of 26.4."]}, "run_times": {"this_property": ["r²SCAN single point with band energies, 3 runs (10 atoms, 336 k-points): from 13 s (bands at 96 k-points) to 43 s (bands at 320 k-points) on 16 vCPUs, summing to 80 s.", "BoltzTraP2, band interpolation and Boltzmann transport, 2 runs (10 atoms, 9 bands): 3 s (96 irreducible k-points) and 3 s (212 irreducible k-points) on 4 vCPUs (AMD EPYC).", "Together these used 22 vCPU-minutes."]}}